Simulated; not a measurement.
{"formula": "Cs2AgVS4", "space_group": "Fddd", "property": "the band gap as a Kohn–Sham gap plus an explicit derivative discontinuity", "method": {"name": "the GLLB-SC potential, starting from the crystal as relaxed in r²SCAN+rVV10", "program": "GPAW 26.7.0", "run_in": "GLLB-SC", "in_general": "Kuisma and colleagues' potential (2010) models exact exchange, and jumps when an electron is added. It runs self-consistently on the ground state's structure, in any antiferromagnetic order, without spin–orbit coupling. Against measured gaps (Tran and Blaha's list, 2017), at measured cells, ours err by 0.35 eV without bias for 29 common s–p semiconductors. They average 0.8 eV too high for 19 wide-gap insulators, and 0.9 too low for four copper(I) compounds. GPAW gives the levels and the discontinuity, and our own scripts find the band edges. Any check in JDFTx uses pseudopotentials from an atomic solver of our own, since it can't read GPAW's files."}, "values": {"band_gap_in_GLLB-SC_in_eV": 2.34, "excess_of_the_least_direct_gap_over_the_band_gap_in_GLLB-SC_in_eV": 0.14}, "structure": {"origin_choice": 2, "cell": {"a": 5.812, "b": 13.916, "c": 23.981}, "sites": [["Cs", "16g", 0.125, 0.125, 0.4448], ["Ag", "8a", 0.125, 0.125, 0.125], ["V", "8b", 0.125, 0.125, 0.625], ["S", "32h", 0.0799, 0.2823, 0.9283]], "relaxed_in": "r²SCAN+rVV10", "starting_structure": "a measured one from the Crystallography Open Database"}, "notes_on_the_results": {"notes": ["Band gap in GLLB-SC, by GPAW, on the structure that r²SCAN+rVV10 gave: 2.34 eV, indirect, from a point near k = (0.52, 0, 0.06) to Γ. The least direct gap is 2.48 eV, at a point near k = (0.5, 0, 0.05). Here k is in the reciprocal axes of the conventional cell.", "The Kohn–Sham levels lie 1.74 eV apart, and the derivative discontinuity raises the empty ones by 0.60 eV.", "Band gap in r²SCAN+rVV10 itself, by our DFT code in the ground state: 1.61 eV, indirect, from a point near k = (0.52, 0, 0.05) to Γ."]}, "run_times": {"this_calculation": ["GPAW, GLLB-SC ground state and band-edge search (16 atoms, 20 k-points): 12 min on 16 vCPUs (Intel Xeon)."]}}